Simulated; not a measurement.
{"formula": "Ag3FeV2O8", "space_group": "C2/c", "property": "orbital make-up of the electronic states", "method": {"name": "r²SCAN+U (U = 2.5 eV on Fe and 1 eV on V), with Löwdin's projections of the states", "program": "our DFT code", "known_error": "In our tests on eleven compounds of Cr to Ni, VASP's U, which acts on other orbitals than our DFT code's, gave the d states 1 to 9 points more of the valence edge, in one made the lowest empty state another band's, and moved the d states' centre up by up to 0.4 eV and the anion's p down by up to 0.6 in the five where those were compared, while another choice of orbitals often changes a share by 10 to 60% of itself."}, "notes": ["Our DFT code projects the states on free atoms' orbitals, made orthogonal by Löwdin's method, and our own script averages over energy, so counts and shares are approximate.", "A shell's centre is the mean energy of the middle 80% of its filled states, over all its element's atoms, and its marks are the means around their 10% and 90% points. Its count includes its share of the bonds, so a formally empty shell has one too.", "What a shell has below the lowest energy that is counted, as in the 2s bands of N, O and F, is left out, so its count can be short.", "Energies are from the valence-band top, and states are counted down to −12 eV. A shell may have gaps between its marks, so its centre is a mean and needn't be a level. Weight in a distant band can pull a mark far out, and the centre too.", "The U lowers the filled states of the shell that it acts on and raises the empty ones, so these figures depend on its size.", "The shares of the highest filled and the lowest empty state are means over any states that are degenerate with them. Those within 0.3 eV can differ, since a flatter band nearby can outweigh that state.", "The rest of the states lies in shells that aren't named, such as most elements' outer s, or in no orbital, as between the atoms. Most metals' empty p shells aren't projected on, so their neighbours' counts and shares take in part of that weight.", "The remaining notes are on the crystal's structure and ground state.", "In our tests on oxides, the gap in r²SCAN with a U missed measured ones by 0.5 eV on average, and was about as often too wide as too narrow.", "r²SCAN+U can choose the wrong magnetic order, or give one to a crystal that really has none."], "values": {"filled_shells": {"Ag 4d": {"electrons_per_atom": 9.9, "centre_eV": -1.75, "lower_mark_eV": -3.8, "upper_mark_eV": -0.6}, "Fe 3d": {"electrons_per_atom": 5.6, "centre_eV": -6.42, "lower_mark_eV": -7.4, "upper_mark_eV": -2.5}, "V 3d": {"electrons_per_atom": 2.9, "centre_eV": -4.05, "lower_mark_eV": -5.4, "upper_mark_eV": -1.4}, "O 2p": {"electrons_per_atom": 4.9, "centre_eV": -3.37, "lower_mark_eV": -5.2, "upper_mark_eV": -0.9}}, "shares_within_0.3_eV_of_the_valence_band_top_percent": {"Ag 4d": 51, "O 2p": 43, "V 3d": 3, "Fe 3d": 2, "the rest": 2}, "shares_within_0.3_eV_of_the_conduction_band_bottom_percent": {"Fe 3d": 75, "V 3d": 14, "O 2p": 7, "Ag 4d": 1, "the rest": 2}, "shares_of_the_highest_filled_state_percent": {"O 2p": 48, "Ag 4d": 47, "Fe 3d": 2, "V 3d": 1, "the rest": 2}, "shares_of_the_lowest_empty_state_percent": {"Fe 3d": 69, "V 3d": 22, "O 2p": 4, "Ag 4d": 1, "the rest": 4}}, "structure": {"cell": {"a": 9.834, "b": 5.068, "c": 14.479, "beta": 95.15}, "sites": [["Ag", "4e", 0, 0.0375, 0.25], ["Ag", "8f", 0.1575, 0.444, 0.6484], ["Fe", "4a", 0, 0, 0], ["V", "8f", 0.1674, 0.4645, 0.8972], ["O", "8f", 0.0562, 0.1914, 0.8851], ["O", "8f", 0.1094, 0.3227, 0.4751], ["O", "8f", 0.1658, 0.1398, 0.0734], ["O", "8f", 0.1647, 0.3708, 0.2952]], "relaxed_in": "r²SCAN+U (U = 2.5 eV on Fe and 1 eV on V)", "starting_structure": "a measured one from the Crystallography Open Database"}, "ground_state": {"method": "r²SCAN+U", "program": "our DFT code", "energy_above_hull_meV_per_atom": 0, "magnetic_order": "antiferromagnetic"}, "run_times": {"this_property": ["Our DFT code, r²SCAN+U single point with density of states (56 atoms, 45 k-points, 240-point k-mesh for the density of states, spin-polarised): 13 min on 16 vCPUs (AMD EPYC)."]}}